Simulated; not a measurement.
{"material": "amorphous SiO₂/largely crystalline HfO₂ with an oxide layer of 50% Ba and 50% Mg, at 10.9×10¹⁴ cations/cm²", "family": "thinner and thicker dipole layers between amorphous silica and largely crystalline hafnia", "design": {"dopant": "Ba", "codopant": "Mg", "share": 50, "cations": 12}, "added_cations_1e14_per_cm2": {"Ba": 5.44, "Mg": 5.44}, "method": "Learned potentials made this structure. NEP89 quenched the two films, and PET-MAD relaxed them, and then, with every mass set to 25 u, melted the middle of the stack at 5000 K, held it at 3200 K for 4.5 ps, cooled it to 1400 K in 9 ps and then to 100 K, and relaxed it. r²SCAN at 500 eV (PAW, Γ point, dipole correction) then relaxed it for up to 12 steps, towards 0.12 eV/Å. Atoms tagged 0 stayed where the potentials put them, and those tagged 2 moved as one body. The undoped stacks' and crystalline oxides' values were calculated beforehand in the DFT code, with the same PAW files. A threshold shift is the vacuum step of a blank, which is the same stack with a layer of HfO₂, less this stack's. The blank's layer has as many cations as this one. What HSE06 adds to the blank is taken from a blank with eight. No cell was tested for whether bonds still join the silica to the hafnia.", "check_against_measurements": "At this dose the method failed its check. With La, Al and Y, mean shifts from the blank were 0.37 V off, where predicting no shift gives 0.29, though the three came out in the measured order. From the stack with no layer, which wasn't the check's zero, they were 0.20 V off. The measured values were interpolated or scaled from other doses, and the other elements and quantities are unchecked at this one. No measured shift was compared for Ba. Measured with Mg alone, in other stacks: −0.2 V (Ritzenthaler et al., ICICDT 2015) and −0.5 V (Sato et al., VLSI Symposium 2008), both at unknown doses.", "limits": "There is no silicon channel, gate metal or fixed charge, and the layer was put at the interface by hand. The potentials have no explicit long-range electrostatics. PET-MAD's energies favour large dipoles more than r²SCAN's do, so it probably exaggerates differences between layers. The slab's free faces can set its gap. The melt's height is fixed by an assumed volume for each oxide, which the added thickness mostly repeats.", "note": "This is one small glass. Its step scatters from glass to glass by 0.6 to 1.2 V, depending on the layer, so only the mean of many is a prediction. A state's shares are as the DFT code divides it among the atoms, and another division would give other shares.", "zero_of_the_shifts": "The blank only adds HfO₂ to HfO₂, which should shift nothing, yet its vacuum step lies 0.41 ± 0.05 V from that of the stack with no layer, for an unknown cause. So the zero of these shifts is unsure by about that much, and those from the blank were mostly more negative than the measured ones.", "threshold_shift_of_all_cells_V": {"mean": -1.386, "standard_error": 0.094, "cells": 127, "mean_from_the_stack_with_no_layer": -0.976}, "r2SCAN": {"vacuum_step_hafnia_less_silica_eV": -1.724, "slab_gap_eV": 3.45, "highest_filled_state_shares": {"Si": 0.04, "O": 0.95, "Hf": 0.0, "Ba": 0.02, "Mg": 0.0}, "lowest_empty_state_shares": {"Si": 0.0, "O": 0.39, "Hf": 0.61, "Ba": 0.0, "Mg": 0.0}, "threshold_shift_V": 0.22, "largest_force_left_eV_per_angstrom": 0.109, "dopants": {"Ba": {"effective_coordination_number": 5.28, "oxygen_bond_angstrom": 2.697, "share_of_its_oxygens_on_Si": 0.48, "share_of_its_oxygens_on_Hf": 0.56}, "Mg": {"effective_coordination_number": 4.14, "oxygen_bond_angstrom": 1.996, "share_of_its_oxygens_on_Si": 0.46, "share_of_its_oxygens_on_Hf": 0.58}}, "Si_O_Si_bridges": 42, "oxygens_on_one_Si": 12, "O_O_bonds": 0}, "structure_from_the_learned_potentials": {"cell_angstrom": [10.5, 10.5, 30.0], "elements": "Si O O Si O O Si O O O O O O O O O O O Si Si O Si O O O O Si Si O O Si O O Si Si O Si O Si Si O O O O Si Si O O O O O O O Si Si O O O Si Si Si O O Si O O O Si O O O Si O O O O Hf O O O O Hf O O O O Hf O O O O O O Hf O Hf O O Hf O O O O Hf Hf Hf Hf Hf O Hf Hf Hf Hf O Hf Hf Hf O Hf O O O O Hf O Hf O O O O O O O O O O Hf O O Hf O Hf O O O Ba O Mg O O O O O O O Ba Ba O Ba Mg Mg Mg Mg Ba O O Mg Ba", "tags": "001001101000110110010000100110111011001001111000011011011100100101110101111211211112112222121222212212221121211121221122111221112212122211222112111111111111111111111111", "positions_angstrom": [[9.808, 4.388, 6.035], [6.827, 3.411, 7.829], [0.391, 1.029, 16.021], [0.954, 9.727, 6.482], [6.502, 7.398, 5.486], [5.073, 6.973, 9.868], [2.938, 4.438, 9.103], [2.878, 5.903, 8.391], [1.994, 7.396, 11.345], [0.759, 0.532, 5.497], [5.803, 4.938, 6.038], [9.678, 7.114, 7.49], [7.885, 7.233, 9.883], [2.87, 4.826, 10.741], [9.866, 4.404, 7.65], [2.95, 8.322, 9.105], [0.099, 2.867, 12.404], [4.779, 7.23, 7.324], [6.358, 0.833, 6.47], [9.286, 3.459, 11.589], [8.28, 4.0, 5.641], [10.03, 7.358, 5.927], [0.396, 3.266, 5.542], [7.738, 0.859, 7.369], [6.412, 4.758, 9.905], [0.888, 8.255, 5.801], [6.811, 3.658, 6.232], [0.243, 9.919, 16.06], [1.498, 10.091, 10.676], [4.859, 0.7, 7.186], [0.094, 4.266, 9.073], [3.708, 9.607, 11.261], [5.771, 3.398, 12.35], [3.263, 0.778, 7.621], [5.869, 3.467, 9.11], [6.501, 6.174, 11.96], [3.914, 7.117, 8.667], [10.159, 9.804, 7.504], [6.521, 2.097, 11.669], [6.037, 6.415, 6.682], [4.265, 3.652, 8.648], [1.178, 5.306, 12.648], [6.04, 2.192, 10.096], [1.579, 3.64, 8.807], [6.533, 6.302, 10.33], [0.844, 1.93, 6.347], [7.196, 6.24, 7.84], [6.655, 10.052, 5.489], [10.175, 5.834, 5.36], [3.149, 1.825, 11.694], [0.478, 5.624, 9.985], [2.39, 1.992, 6.91], [10.1, 9.354, 14.639], [2.945, 0.584, 10.786], [7.415, 8.677, 5.884], [1.752, 9.388, 16.54], [9.635, 3.394, 10.002], [3.263, 0.894, 9.226], [9.21, 0.554, 8.016], [8.287, 7.394, 8.259], [0.844, 3.872, 13.481], [6.299, 2.237, 5.626], [8.869, 8.301, 5.239], [2.458, 8.758, 10.576], [10.222, 1.77, 7.547], [8.898, 4.882, 12.124], [8.141, 2.315, 11.809], [6.007, 4.914, 13.028], [7.6, 8.695, 7.526], [9.009, 0.318, 9.569], [2.43, 9.941, 7.15], [1.569, 5.807, 11.183], [6.109, 4.878, 17.305], [9.625, 9.232, 17.067], [6.207, 5.684, 21.13], [6.207, 9.223, 24.749], [6.209, 4.659, 19.283], [0.923, 5.206, 19.228], [2.709, 9.226, 24.751], [7.631, 3.323, 19.672], [1.105, 7.779, 18.708], [4.723, 6.461, 16.953], [8.265, 0.436, 18.928], [4.453, 6.82, 22.747], [9.986, 2.691, 20.122], [2.832, 8.257, 20.504], [4.452, 2.822, 24.323], [9.705, 6.784, 24.708], [0.955, 9.545, 22.938], [2.705, 3.971, 24.761], [7.911, 5.997, 19.075], [6.203, 1.529, 24.694], [3.13, 4.888, 17.361], [2.706, 0.16, 23.218], [0.948, 1.574, 22.738], [6.207, 0.16, 23.221], [4.451, 1.57, 22.738], [4.458, 5.258, 13.233], [9.706, 0.164, 23.224], [9.707, 9.228, 24.756], [9.662, 5.684, 21.084], [4.456, 9.543, 22.932], [7.956, 1.573, 22.742], [4.457, 8.076, 24.328], [0.948, 1.369, 20.59], [8.109, 1.501, 20.504], [0.953, 2.822, 24.328], [2.915, 4.525, 19.297], [6.2, 3.971, 24.751], [0.909, 6.913, 20.478], [7.934, 7.17, 20.708], [9.471, 4.458, 19.345], [7.958, 8.076, 24.329], [6.239, 8.238, 20.396], [6.204, 5.411, 23.227], [2.704, 5.412, 23.234], [4.538, 7.231, 20.739], [2.35, 2.681, 19.886], [0.956, 8.078, 24.333], [9.703, 1.532, 24.699], [2.74, 5.699, 21.042], [2.708, 0.415, 21.181], [3.933, 0.381, 18.812], [9.705, 5.414, 23.234], [7.959, 6.822, 22.746], [8.224, 8.65, 15.357], [9.704, 0.346, 21.168], [6.154, 0.824, 20.9], [7.956, 4.296, 22.941], [7.959, 9.545, 22.936], [3.984, 8.256, 17.761], [2.706, 6.783, 24.704], [9.609, 8.148, 20.352], [2.701, 1.529, 24.689], [0.954, 4.298, 22.946], [6.208, 6.78, 24.699], [2.484, 9.269, 18.738], [6.541, 7.511, 16.614], [4.451, 4.293, 22.936], [7.954, 2.825, 24.328], [9.703, 3.973, 24.76], [4.261, 1.486, 20.43], [4.728, 3.35, 19.678], [0.951, 6.825, 22.75], [8.944, 6.732, 15.434], [2.86, 1.835, 15.95], [4.556, 6.031, 19.137], [9.757, 9.614, 18.999], [9.282, 4.504, 17.409], [6.26, 0.754, 12.453], [10.324, 4.267, 14.658], [6.992, 4.874, 14.276], [3.731, 7.088, 15.382], [0.972, 0.096, 19.066], [2.265, 3.309, 13.948], [9.087, 10.168, 11.828], [0.886, 6.198, 16.431], [7.178, 8.796, 13.711], [6.193, 9.833, 17.965], [6.161, 0.014, 14.251], [3.592, 3.585, 12.473], [3.496, 8.923, 15.894], [8.826, 5.438, 13.964], [8.754, 2.326, 16.052], [4.414, 10.352, 15.091], [7.425, 0.056, 15.747], [7.797, 5.886, 16.833], [4.775, 7.858, 13.109]]}, "structure_after_r2SCAN": {"cell_angstrom": [10.5, 10.5, 30.0], "elements": "Si O O Si O O Si O O O O O O O O O O O Si Si O Si O O O O Si Si O O Si O O Si Si O Si O Si Si O O O O Si Si O O O O O O O Si Si O O O Si Si Si O O Si O O O Si O O O Si O O O O Hf O O O O Hf O O O O Hf O O O O O O Hf O Hf O O Hf O O O O Hf Hf Hf Hf Hf O Hf Hf Hf Hf O Hf Hf Hf O Hf O O O O Hf O Hf O O O O O O O O O O Hf O O Hf O Hf O O O Ba O Mg O O O O O O O Ba Ba O Ba Mg Mg Mg Mg Ba O O Mg Ba", "tags": "001001101000110110010000100110111011001001111000011011011100100101110101111211211112112222121222212212221121211121221122111221112212122211222112111111111111111111111111", "positions_angstrom": [[9.808, 4.388, 6.035], [6.827, 3.411, 7.829], [-0.186, 1.483, 15.78], [0.954, 9.727, 6.482], [6.502, 7.398, 5.486], [5.049, 6.981, 9.882], [2.933, 4.442, 9.115], [2.878, 5.903, 8.391], [1.933, 7.483, 11.248], [0.759, 0.532, 5.497], [5.803, 4.938, 6.038], [9.678, 7.114, 7.49], [7.858, 7.251, 9.887], [2.832, 4.893, 10.744], [9.866, 4.404, 7.65], [2.98, 8.356, 9.067], [-0.074, 3.062, 12.495], [4.779, 7.23, 7.324], [6.358, 0.833, 6.47], [9.174, 3.592, 11.577], [8.28, 4.0, 5.641], [10.03, 7.358, 5.927], [0.396, 3.266, 5.542], [7.738, 0.859, 7.369], [6.41, 4.786, 9.909], [0.888, 8.255, 5.801], [6.811, 3.658, 6.232], [-0.266, 10.379, 15.852], [1.437, 10.17, 10.532], [4.859, 0.7, 7.186], [0.082, 4.266, 9.072], [3.608, 9.697, 11.244], [5.6, 3.507, 12.286], [3.263, 0.778, 7.621], [5.861, 3.511, 9.088], [6.384, 6.212, 11.992], [3.914, 7.117, 8.667], [10.159, 9.804, 7.504], [6.403, 2.231, 11.622], [6.037, 6.415, 6.682], [4.265, 3.652, 8.648], [1.067, 5.482, 12.573], [6.008, 2.235, 10.049], [1.573, 3.636, 8.84], [6.513, 6.324, 10.356], [0.844, 1.93, 6.347], [7.196, 6.24, 7.84], [6.655, 10.052, 5.489], [10.175, 5.834, 5.36], [2.982, 1.916, 11.66], [0.441, 5.669, 9.909], [2.39, 1.992, 6.91], [9.676, 9.675, 14.473], [2.848, 0.667, 10.746], [7.415, 8.677, 5.884], [1.277, 9.95, 16.345], [9.618, 3.422, 10.022], [3.285, 0.95, 9.214], [9.21, 0.554, 8.016], [8.287, 7.394, 8.259], [0.68, 4.131, 13.491], [6.299, 2.237, 5.626], [8.869, 8.301, 5.239], [2.397, 8.846, 10.483], [10.222, 1.77, 7.547], [8.765, 5.05, 12.002], [8.008, 2.469, 11.826], [5.878, 4.963, 13.053], [7.6, 8.695, 7.526], [8.981, 0.329, 9.561], [2.43, 9.941, 7.15], [1.515, 5.894, 11.106], [5.555, 5.429, 17.143], [9.157, 9.69, 16.904], [5.691, 6.403, 20.927], [5.688, 9.97, 24.534], [5.688, 5.318, 19.125], [0.389, 5.845, 19.048], [2.19, 9.973, 24.536], [7.097, 4.001, 19.565], [0.66, 8.376, 18.508], [4.184, 7.007, 16.784], [7.748, 1.165, 18.64], [3.934, 7.568, 22.532], [9.464, 3.336, 19.907], [2.358, 8.966, 20.294], [3.933, 3.57, 24.108], [9.186, 7.532, 24.493], [0.436, 10.292, 22.723], [2.186, 4.718, 24.546], [7.393, 6.621, 18.86], [5.684, 2.277, 24.479], [2.609, 5.521, 17.2], [2.187, 0.907, 23.003], [0.429, 2.322, 22.523], [5.688, 0.908, 23.006], [3.932, 2.317, 22.522], [4.355, 5.315, 13.371], [9.188, 0.912, 23.009], [9.188, 9.975, 24.541], [9.131, 6.377, 20.878], [3.937, 10.29, 22.717], [7.437, 2.321, 22.527], [3.938, 8.824, 24.113], [0.434, 2.023, 20.352], [7.586, 2.158, 20.274], [0.434, 3.57, 24.113], [2.383, 5.179, 19.128], [5.681, 4.718, 24.536], [0.383, 7.571, 20.273], [7.435, 7.834, 20.469], [8.943, 5.094, 19.145], [7.439, 8.824, 24.113], [5.743, 8.908, 20.121], [5.685, 6.158, 23.012], [2.185, 6.159, 23.018], [4.042, 7.923, 20.517], [1.818, 3.309, 19.58], [0.437, 8.826, 24.118], [9.184, 2.279, 24.484], [2.221, 6.396, 20.84], [2.194, 1.124, 20.972], [3.441, 1.034, 18.58], [9.186, 6.162, 23.019], [7.44, 7.57, 22.531], [7.738, 8.999, 15.242], [9.184, 1.014, 20.934], [5.639, 1.481, 20.699], [7.437, 5.044, 22.726], [7.44, 10.293, 22.72], [3.493, 8.844, 17.537], [2.187, 7.531, 24.489], [9.097, 8.823, 20.103], [2.182, 2.276, 24.474], [0.436, 5.045, 22.731], [5.69, 7.528, 24.484], [1.997, 9.882, 18.504], [6.078, 7.988, 16.355], [3.932, 5.041, 22.721], [7.435, 3.572, 24.113], [9.184, 4.721, 24.545], [3.754, 2.143, 20.206], [4.194, 4.032, 19.559], [0.432, 7.573, 22.535], [8.496, 7.09, 15.197], [2.312, 2.262, 16.101], [4.037, 6.675, 18.946], [9.226, 10.316, 18.779], [8.741, 5.004, 17.228], [6.077, 0.879, 12.339], [10.172, 4.666, 14.621], [6.925, 4.827, 14.258], [3.216, 7.595, 15.178], [0.483, 0.734, 18.832], [2.08, 3.524, 13.95], [8.74, 10.237, 11.849], [0.398, 6.795, 16.268], [6.743, 9.059, 13.579], [5.673, 10.43, 17.701], [5.691, 0.328, 14.127], [3.436, 3.642, 12.518], [2.992, 9.453, 15.632], [8.635, 5.698, 13.818], [8.211, 2.783, 15.866], [4.021, 10.93, 15.112], [7.013, 0.431, 15.546], [7.273, 6.258, 16.536], [4.544, 7.887, 12.99]]}, "run_times": ["melt and quench of 2 cells with the learned potential PET-MAD, 64 runs (168 atoms): 2,081 to 5,093 s each on 4 vCPUs (AMD EPYC, Intel Xeon).", "r²SCAN relaxation, 127 runs (168 atoms): 87 to 958 s each on 16 vCPUs (AMD EPYC, Intel Xeon).", "HSE06 single point, 4 runs (168 atoms): 447 to 773 s each on 16 vCPUs (AMD EPYC, Intel Xeon)."]}